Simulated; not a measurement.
{"formula": "Y4C2TeSe", "space_group": "P-6m2", "property": "orbital make-up of the electronic states", "method": {"name": "r²SCAN, with Löwdin's projections of the states", "program": "our DFT code", "known_error": "In our tests on 61 crystals, our DFT code and VASP agreed within 0.05 eV on a centre and 1 point on a share nine times in ten, but another choice of orbitals often changes a share by 10 to 60% of itself, and typically moves a centre by 0.1 eV, or by 0.3 for an early metal's d and 0.7 for a metal's p."}, "notes": ["Our DFT code projects the states on free atoms' orbitals, made orthogonal by Löwdin's method, and our own script averages over energy, so counts and shares are approximate.", "A shell's centre is the mean energy of the middle 80% of its filled states, over all its element's atoms, and its marks are the means around their 10% and 90% points. Its count includes its share of the bonds, so a formally empty shell has one too.", "Energies are from the Fermi level, and states are counted down to −17 eV. A shell may have gaps between its marks, so its centre is a mean and needn't be a level. Weight in a distant band can pull a mark far out, and the centre too.", "Densities of states are of both spins, and are converged to about 5%, except beside narrow peaks and in dips. Those at the Fermi level are averaged over about 0.1 eV, so beside a steep edge they take in its tail.", "The rest of the states lies in shells that aren't named, such as most elements' outer s, or in no orbital, as between the atoms. Most metals' empty p shells aren't projected on, so their neighbours' counts and shares take in part of that weight.", "The d shell of Y is wide enough to take in part of the neighbours' states, so its weight in the filled states and at the Fermi level can be too high.", "These states are calculated without spin–orbit coupling, which would split Se 4p and Te 5p."], "structure": {"cell": {"a": 3.806, "c": 13.626}, "sites": [["Y", "2g", 0, 0, 0.3554], ["Y", "2h", "1/3", "2/3", 0.1618], ["C", "2i", "2/3", "1/3", 0.258], ["Te", "1a", 0, 0, 0], ["Se", "1d", "1/3", "2/3", 0.5]], "relaxed_in": "r²SCAN", "starting_structure": "a calculated one from the Open Quantum Materials Database"}, "values": {"filled_shells": {"Y 4d": {"electrons_per_atom": 1.9, "centre_eV": null, "lower_mark_eV": null, "upper_mark_eV": -1.2}, "C 2p": {"electrons_per_atom": 3.4, "centre_eV": -1.56, "lower_mark_eV": -2.5, "upper_mark_eV": -1.1}, "Te 5s": {"electrons_per_atom": 1.6, "centre_eV": -11.42, "lower_mark_eV": -12.1, "upper_mark_eV": -10.0}, "Te 5p": {"electrons_per_atom": 4.6, "centre_eV": -2.99, "lower_mark_eV": -4.5, "upper_mark_eV": -1.1}, "Se 4p": {"electrons_per_atom": 4.7, "centre_eV": -3.64, "lower_mark_eV": -4.8, "upper_mark_eV": -2.1}}, "states_at_the_fermi_level_per_eV_per_atom": 0.1, "mean_states_per_eV_per_atom_in_ranges_from_the_fermi_level": {"−1.5 to 0 eV": 0.62, "−0.3 to 0 eV": 0.066, "0 to 0.3 eV": 0.12, "0 to 1.5 eV": 0.29}, "shares_at_the_fermi_level_percent": {"Y 4d": 60, "Te 5p": 26, "C 2p": 9, "Se 4p": 2, "the rest": 3}, "states_at_the_fermi_level_per_eV_per_atom_of_its_element": {"Y 4d": 0.12, "C 2p": 0.037, "Te 5s": 0.0, "Te 5p": 0.21, "Se 4p": 0.017}}, "ground_state": {"method": "r²SCAN", "program": "our DFT code", "energy_above_hull_meV_per_atom": 10, "magnetic_order": "none"}, "notes_on_the_results": {"notes": ["Part of Y 4d lies far down, among the s bands, which pull its lower mark down to −9.2 eV, and can pull its centre too, which comes out at −2.92 eV, so neither is given as a value.", "Within 1.5 eV of the Fermi level the density of states, per eV and atom and averaged over about 0.1 eV, is highest (2.06) at −1.25 eV. It stays above half of that from −1.58 to −1.12 eV, which reaches beyond those 1.5 eV. Within 1.5 eV of the Fermi level it is lowest (0.059) at −0.20 eV."]}, "run_times": {"this_property": ["Our DFT code, r²SCAN single point with density of states (8 atoms, 363 k-points, 2,000-point k-mesh for the density of states): 51 s on 4 vCPUs (AMD EPYC)."]}}